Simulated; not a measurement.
{"formula": "Mn3B2", "space_group": "P4/mbm", "property": "Bader charges", "method": {"name": "r²SCAN, with Bader's analysis of the density", "program": "our DFT code", "known_error": "In our tests on over 100 crystals, our DFT code's and VASP's mean charges of an element differed by 0.01 e in the median, and by about 0.3 e at most, in perchlorates, where our DFT code's match a calculation with all the electrons."}, "notes": ["Sites are numbered by element in the order of the structure's list, and are given only where an element's atoms differ by 0.05 e or more.", "A Bader charge is not an oxidation state: in a salt it's usually smaller, and in an alloy it also counts how the atoms share the space.", "Our own script averages the atoms' charges, and gives any maximum of the density on a bond between two like atoms of a non-metal or metalloid to those atoms.", "Electrons between the atoms, as in an electride, count as an atom's unless the density has a maximum there.", "The remaining notes are on the crystal's structure and ground state.", "r²SCAN can give a metal moments that are too large, or that the real one lacks, and can choose the wrong order."], "structure": {"cell": {"a": 5.468, "c": 2.959}, "sites": [["Mn", "2a", 0, 0, 0], ["Mn", "4h", 0.1726, 0.6726, 0.5], ["B", "4g", 0.3824, 0.8824, 0]], "relaxed_in": "r²SCAN", "starting_structure": "a calculated one from the Open Quantum Materials Database"}, "values": {"mean_charges_e": {"Mn": 0.54, "B": -0.8}, "charges_of_unlike_sites_e": {"Mn1": 0.4, "Mn2": 0.6}, "mean_basin_volumes_Å3": {"Mn": 9.2, "B": 8.3}}, "ground_state": {"method": "r²SCAN", "program": "our DFT code", "energy_above_hull_meV_per_atom": 78, "magnetic_order": "ferromagnetic"}, "run_times": {"this_property": ["Our DFT code, r²SCAN single point with Bader charges (10 atoms, 1,000 k-points, spin-polarised): 79 s on 4 vCPUs (AMD EPYC)."]}}